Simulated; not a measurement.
{"formula": "BaPuO3", "space_group": "Pnma", "property": "refractive index and optical absorption", "method": {"name": "r²SCAN by independent particles, moved to HSE06's gap, without excitons, local fields, phonons or spin–orbit coupling", "program": "dft", "known_error": "We have no test on magnets, and in our tests on 54 other crystals with direct gaps over 1.2 eV, it missed the refractive index measured below the gap by 3% on average."}, "notes": ["Spin–orbit coupling, which is left out, splits a partly filled f shell, and may change the gap and this spectrum markedly.", "The onsets share the error of HSE06's gap. We have no test on such magnets, and in our tests on four magnetic dioxides of actinides HSE06 missed the measured gap by 0.3 eV on average.", "The remaining notes are on the crystal's structure and ground state.", "A partly filled 5f shell has several states in r²SCAN, and a calculation can end in one that is up to 0.1 eV per atom above the lowest, with another gap and another ranking of the magnetic orders.", "r²SCAN puts the filled 5f levels of plutonium too high and the empty ones too low, so the real gap may be much wider than r²SCAN's, as it was by 1.5 to 2 eV in our tests of three dioxides.", "r²SCAN can choose the wrong magnetic order, or give one to a crystal that really has none."], "caution": "The crystal's structure or ground state is in some doubt; see the notes after the results.", "structure": {"cell": {"a": 6.188, "b": 8.759, "c": 6.216}, "sites": [["Ba", "4c", 0.0169, 0.25, 0.4905], ["Pu", "4a", 0, 0, 0], ["O", "4c", 0.4846, 0.25, 0.5722], ["O", "8d", 0.2323, 0.5428, 0.731]], "relaxed_in": "r²SCAN", "starting_structure": "a measured one from the Crystallography Open Database"}, "values": {"refractive_index_at_long_wavelengths": 2.13, "electronic_permittivity": 4.56, "refractive_index_at_589_nm": 2.24, "refractive_index_at_589_nm_by_polarisation": {"along a": 2.22, "along b": 2.27, "along c": 2.23}, "birefringence_at_long_wavelengths": 0.035, "birefringence_at_589_nm": 0.054, "abbe_number": null, "onset_of_direct_absorption_at_1_per_μm_eV": 2.85, "onset_above_band_gap_eV": 0.29, "onset_of_direct_absorption_at_10_per_μm_eV": 3.07, "direct_absorption_at_589_nm_per_μm": 0, "efficiency_of_an_ideal_solar_cell_0.5_μm_thick_by_direct_absorption_percent": 6.7}, "ground_state": {"method": "r²SCAN", "program": "dft", "energy_above_hull_meV_per_atom": 0, "magnetic_order": "ferromagnetic", "kind_of_order_is_decided_in_this_method": false}, "notes_on_the_results": {"notes": ["Every transition is moved up by 1.78 eV, which makes the least direct gap 2.56 eV, as in HSE06. That is also its band gap.", "The transition across r²SCAN's least direct gap, at Γ, is forbidden or nearly so: its Kane energy 2|p|²/m is under 0.01 eV. The first transition at that point whose mean Kane energy is 1 eV or more lies 2.60 eV higher.", "The polarisations' onsets lie close together: their spread, from where one reaches 1 per μm to where all do, is 0.06 eV.", "Up to 10 eV, the mean ε₂, smoothed, has peaks of 3.2 at 3.8 eV, 4.3 at 7.1 eV and 6.0 at 9.6 eV.", "The mean index rises by 0.1194 from 656 to 486 nm, for an Abbe number of 10.4, which doesn't count, since the crystal absorbs at or near those wavelengths.", "Sunlight (AM1.5G) offers 5.5 mA/cm² above the band gap of 2.56 eV, of which a film 500 nm thick on a mirror, with no reflection at its front, absorbs 3.2. With only the radiative loss of a perfect absorber with that gap, a film's efficiency would be 6.7%. That is as uncertain as the absorption near the edge.", "The shift exceeds the gap that it corrects, so the strength of the absorption near the edge is uncertain. Where that absorption is strong, the index is uncertain too, even at long wavelengths. In a magnet one shift for all transitions is crude, and those within an ion's own shell, which colour many such crystals, are missing. With Pu, spin–orbit coupling could lower the edge by anything from almost nothing to about 1.2 eV, depending on which states form it. If p, d or f levels of Pu form a band edge, spin–orbit coupling mixes them, which can brighten a weak or forbidden transition, though not one that parity forbids. r²SCAN misplaces the f levels of Pu, so the transitions from or to them are unreliable.", "The remaining notes are on the crystal's structure and ground state.", "The ground state's moments on plutonium are the spins alone, without the orbital moments that spin–orbit coupling brings. The real moments on plutonium, and their order, may be quite different, or they may vanish.", "The magnetic order is undecided, since the lowest states are too close to rank with confidence.", "The gap depends on the order: in r²SCAN and on the same k-points, another state, with opposed spins and no net moment, has a gap that is 0.06 eV wider."]}, "run_times": {"this_property": ["HSE06 single point with band energies, 2 runs (20 atoms, 24 k-points, bands at 5 k-points, spin-polarised): 6.6 to 7.6 min each on 16 vCPUs (AMD EPYC).", "PBEsol+U single point, 2 runs (20 atoms, 8 k-points, spin-polarised): 8 to 41 s each on 4 vCPUs.", "PBEsol+U search for the lowest filling of the orbitals (20 atoms, 8 k-points, spin-polarised, light settings): 2.8 min on 4 vCPUs (AMD EPYC).", "r²SCAN single point with independent-particle optics (20 atoms, 144 k-points, 137 empty bands, spin-polarised): 13 min on 32 vCPUs (AMD EPYC).", "r²SCAN single point with independent-particle optics (20 atoms, 144 k-points, 1 k-point for the optics, 95 empty bands, spin-polarised): 5.9 min on 16 vCPUs (AMD EPYC).", "Together these used 12 vCPU-hours."]}}